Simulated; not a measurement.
{"formula": "In7GaP8", "space_group": "F-43m", "property": "vacancy", "of": {"defect": "In vacancy", "site": ["In", "4a", 0, 0, 0], "ends_as": "P on In's site beside a vacancy of P", "charge": 0}, "method": {"name": "r²SCAN+rVV10 supercell, relaxed in a fixed cell", "program": "dft", "known_error": "In 25 pure metals the vacancy's energy was 0.3 eV from the measured one on average and up to 1.1 eV off, and five vacancies other than O's in compounds with a gap were 0.2 to 1.1 eV too low; no alloy or metallic compound was checked, and of magnetic compounds only two oxides, whose O vacancies were 0.3 and 0.9 eV too high."}, "notes": ["It is in a supercell of 64 atoms that repeats every 11.7 Å.", "In the compound the chemical potential of In is at most its element's, and wherever it is lower, the vacancy costs less by as much.", "This functional tends to spread electrons that may really be localised, with a distortion and a deep level, and no starting structure was made to localise a single one.", "Only the neutral defect was calculated, though in a crystal with a gap a charged one may cost less.", "An element's sites are numbered in the order in which the structure lists them."], "caution": "Some of these results are doubtful; see the notes after them.", "values": {"formation_energy_with_its_atom_put_in_its_element_eV": 3.62, "the_same_with_no_atom_moved_eV": 5.06, "element_as": "fcc In (space group Fm-3m)", "change_of_net_moment_muB": 1.0}, "structure": {"cell": {"a": 11.661}, "sites": [["In", "4a", 0, 0, 0], ["In", "24g", 0.0004, 0.25, 0.25], ["Ga", "4b", 0.5, 0.5, 0.5], ["P", "16e", 0.3804, 0.3804, 0.3804], ["P", "16e", 0.875, 0.875, 0.875]], "relaxed_in": "r²SCAN+rVV10", "starting_structure": "an ordered model of a disordered alloy, made by putting other elements into a structure from the Materials Project or the Crystallography Open Database and relaxing it with the learned potential PET-OMat"}, "ground_state": {"method": "r²SCAN+rVV10", "program": "dft", "energy_above_hull_meV_per_atom": 14, "magnetic_order": "none"}, "notes_on_the_results": {"notes": ["Of the sites that DFT relaxed, the cheapest is In1. The energy with no atom moved is rough, since it adds the gain by relaxing as found on the relaxation's coarser k-points.", "Relaxing moves the nearest atoms: 4 P by 0.26 to 2.52 Å inwards. One P atom moves into the empty site and leaves its own, so the defect is an antisite beside a vacancy of P. The distances that shorten by 0.4 Å or more, to under 3.6 Å, are 3 P–P from 4.12 to 2.26 Å and 3 In–In from 4.13 to 3.33 Å.", "The crystal's gap in r²SCAN+rVV10 is 1.02 eV, and the vacancy leaves 1.0 electrons in the conduction band or near it. Electrons or holes crowd the band of so small a cell, and an estimate of that, 0.02 eV, has been taken off the energy. Even so, the vacancy's energy can lie 0.5 eV from a lone one's.", "The final run's finer k-points raised the vacancy's energy by 0.10 eV, which is included. A learned potential (PET-OMat) gave DFT its first guesses, and found no other low minimum by pushing the atoms around this vacancy. Seven further starting structures for DFT had a new bond between two of the vacancy's anions, or one anion moved into the empty site. One of the second kind gave the lowest form. Such a search can miss a still lower form. Also relaxed: In2 from a starting structure with an anion in the empty site, 0.20 eV higher (its largest move is P's 2.55 Å, its shortest new contact is P–P at 2.25 Å and its highest filled level lies about 1.0 eV above the valence band); In2 from a starting structure with an anion in the empty site, 0.27 eV higher (its largest move is P's 2.64 Å, its shortest new contact is P–P at 2.26 Å and its highest filled level lies about 0.7 eV above the valence band); In2 from its first guess, 0.92 eV higher (its largest move is P's 0.34 Å); In1 from its first guess, 0.97 eV higher; In2 from a starting structure with bonded anions, 1.44 eV higher. Part of that comparison is only on the relaxation's coarser k-points.", "The remaining notes are on the crystal's structure and ground state.", "At its size, the gap in r²SCAN+rVV10 is typically 20 to 40% too narrow, by our tests, and can be under half the real one."]}, "run_times": {"this_property": ["The learned potential PET-OMat, relaxations of a supercell with a vacancy (63 atoms, 2 defect positions): 31 s on 16 vCPUs (AMD EPYC).", "r²SCAN+rVV10 relaxation in a fixed cell, 19 runs (63 atoms, 4 k-points): from 18 s (4 steps) to 2.3 min (spin-polarised, 14 steps) on 16 vCPUs, summing to 14 min.", "r²SCAN+rVV10 relaxation in a fixed cell, 4 runs (4 k-points): from 1.7 min (64 atoms, 6 steps) to 3.7 min (63 atoms, 10 steps) on 4 vCPUs (Intel Xeon), summing to 12 min.", "r²SCAN+rVV10 single point, 35 runs (63 atoms, spin-polarised): from 13 s (4 k-points) to 5.2 min (3×3×3 k-mesh) on 16 vCPUs, summing to 24 min.", "r²SCAN+rVV10 single point, 11 runs: from 8 s (16 atoms, 16 k-points) to 4.0 min (63 atoms, 4 k-points, spin-polarised) on 4 vCPUs, summing to 20 min.", "Together these used 13 vCPU-hours.", "Its runs, timed or not, include those on the perfect crystal, but not any shared ones behind its element's energy."]}}